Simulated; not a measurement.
{"formula": "BaMgIrGa2", "space_group": "P4/mmm", "property": "magnetic ground state among collinear orders", "method": {"name": "r²SCAN", "program": "dft", "known_error": "On metals with no moment on V to Ni or in an f shell in our tests, it told rightly whether a magnet has a net moment or is an antiferromagnet in 4 of 7, gave moments to 7 of 18 that have no magnetic order, and made weak magnets' moments several times too large. Its competing phases and elements may have used one too. Put on one zero, their energies agreed within 0.13 meV per atom in nine of ten, but about one magnetic run in fifty ended in another state."}, "notes": ["The moments are spins alone, and a site's is that within a sphere whose radius is about 0.4 of its atom's shortest bond.", "The values with spin–orbit coupling rest on a further run, with no atom moved and the spins started along c. All the others leave it out."], "caution": "Some of these results are doubtful; see the notes after them.", "structure": {"cell": {"a": 4.85, "c": 5.033}, "sites": [["Ba", "1a", 0, 0, 0], ["Mg", "1c", 0.5, 0.5, 0], ["Ir", "1d", 0.5, 0.5, 0.5], ["Ga", "2e", 0, 0.5, 0.5]], "relaxed_in": "r²SCAN", "starting_structure": "a calculated one from the Open Quantum Materials Database"}, "values": {"magnetic_order": "ferromagnetic", "kind_of_order_is_decided_in_this_method": true, "net_moment_μB_per_formula_unit": 0.47, "magnetisation_T": 0.046, "site_moments_μB": {"Ba": 0.08, "Ir": 0.11}, "spin_polarisation_at_fermi_level_percent": -19, "with_spin_orbit": {"net_spin_moment_μB_per_formula_unit": 0.58}, "without_it_on_the_same_k_points": {"net_spin_moment_μB_per_formula_unit": 0.59}, "list_of_orders": [{"order": "no moments", "energy_meV_per_magnetic_atom": -0.6}, {"order": "parallel spins", "energy_meV_per_magnetic_atom": 0}]}, "ground_state": {"method": "r²SCAN", "program": "dft", "energy_above_hull_meV_per_atom": 1}, "notes_on_the_results": {"notes": ["A first run with spin–orbit coupling lost most or all of the spin moments, or their order. So the values with the coupling are from a repeat from larger moments, which ended with a free energy 0.9 meV per atom lower. The first runs, with the coupling and without it, were on the DFT code, and the repeats on 0.2.0.", "By their coarse meshes of k-points, the list's energies can be several meV off.", "The polarisation is averaged over about 0.1 eV, and is negative since it favours the minority spin.", "DFT often gives a metal weak moments that the real one lacks, so this one's may not be real.", "This is the lowest state found from six collinear starts. The list's distances and energies, per Ir, are from rougher runs with fewer k-points, on the structure relaxed from parallel spins. With the full k-points, and relaxed only where that promised a gain, the best other state lies 6.9 meV per Ir higher. Most of the moment lies outside the spheres of the atoms that count as magnetic, so these energies aren't couplings between those atoms' spins."]}}